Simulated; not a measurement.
{"formula": "Cd2Ta2O7", "space_group": "Fd-3m", "property": "effective masses", "method": {"name": "r²SCAN without spin–orbit coupling or phonons, as the bare bands' conductivity masses, averaged over each edge's carriers at 300 K", "program": "The DFT code and BoltzTraP2 26.3.1", "known_error": "In our tests against HSE06 with spin–orbit coupling, r²SCAN's mean masses were 8% off for the electrons of 12 semiconductors and 13% off for the holes of nine, which were mostly too light."}, "notes": ["The distance to the next band is the least at one k-point, among the states within 0.1 eV of the edge.", "Spin–orbit coupling on its heavy atoms can change the masses markedly.", "The remaining notes are on the crystal's structure and ground state.", "The gap in r²SCAN is typically 20 to 30% too narrow, by our tests."], "values": {"electron_mass_mₑ": 0.36, "electron_density_of_states_mass_mₑ": 0.35, "effective_density_of_conduction_states_at_300_K_per_cm3": 5.1e+18, "conduction_bottom_at": "Γ", "distance_to_the_next_conduction_band_eV": 1.54, "hole_mass_mₑ": 2.1, "hole_density_of_states_mass_mₑ": 14, "effective_density_of_valence_states_at_300_K_per_cm3": 1.3e+21, "valence_top_at": "L", "distance_to_the_next_valence_band_eV": 0.0}, "structure": {"origin_choice": 2, "cell": {"a": 10.391}, "sites": [["Cd", "16c", 0, 0, 0], ["Ta", "16d", 0.5, 0.5, 0.5], ["O", "8a", 0.125, 0.125, 0.125], ["O", "48f", 0.4321, 0.125, 0.125]], "relaxed_in": "r²SCAN", "starting_structure": "a measured one from the Crystallography Open Database"}, "ground_state": {"method": "r²SCAN", "program": "dft", "energy_above_hull_meV_per_atom": 0, "magnetic_order": "none"}, "notes_on_the_results": {"notes": ["Two bands meet at the valence top."]}, "run_times": {"this_property": ["r²SCAN single point with band energies, 2 runs (22 atoms, 3×3×3 k-mesh): 11 s (bands at 21 k-points) and 12 s (bands at 16 k-points) on 4 vCPUs (AMD EPYC).", "r²SCAN single point with band energies, 4 runs (22 atoms, 3×3×3 k-mesh): from 10 s (bands at 88 k-points) to 27 s (bands at 320 k-points) on 16 vCPUs (AMD EPYC), summing to 74 s.", "BoltzTraP2, band interpolation and Boltzmann transport (22 atoms, 11 bands, 339 irreducible k-points): 13 s on 4 vCPUs (AMD EPYC).", "Together these used 22 vCPU-minutes."]}}